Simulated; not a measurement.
{"material": "amorphous Tm₀.₆Ga₀.₄O₁.₅ on InGaAs₂", "family": "amorphous insulators on silicon, germanium and other cubic channels", "design": {"channel": "InGaAs2", "host": "Tm", "guest": "Ga", "share": 0.4, "nitrogen": 0}, "what": "one periodic stack of amorphous Tm₀.₆Ga₀.₄O₁.₅ and InGaAs₂(001), with two interfaces", "formula": "Ga48In24Tm36As40O102", "method": "A stack is periodic, with two abrupt interfaces on InGaAs₂(001), and has no native oxide, interlayer, hydrogen or fixed charge. Both of the channel's faces end in Ga and In. The insulator has just enough extra anions to take the electrons of the faces' cut bonds. The channel is an unstrained, ordered cell of eight atoms, and not a random alloy. The insulator was melted and quenched between the faces by the learned potential PET-MAD, with every mass set to 25 u, under restraints that keep the channel whole, its back bonds free of anions, the anions apart and the film unpolarised. Then r²SCAN relaxed it for up to about eight steps at one k-point, with the channel's inner planes held, and lined up the two sides by the potentials at their atoms. The insulator's edges are medians over 6 cells of the glass alone, which PET-MAD quenched and r²SCAN relaxed. They are from PBE0 with 1/ε∞ of exact exchange, in one snapshot of PET-MAD's zero-point and 300 K vibrations. The channel's edges are HSE06's at r²SCAN's lattice, with the valence edge raised as spin–orbit coupling raises r²SCAN's. The code is our DFT code, but for the channel's lattice and spin–orbit shift and the glass's ε∞, which are VASP's.", "check_against_measurements": {"summary": "This method failed its check, against internal photoemission from one group on 12 channels and photoemission from seven groups on silicon. Between channels, a change in the insulator's conduction edge over the channel's valence edge was 0.68 eV off (root mean square), where 0.5 was allowed and predicting no change gives 0.70. A change of insulator was 0.69 eV off for electrons, against 0.64, and 0.87 for holes, against 0.92. Without silica, both were about twice as far off as predicting no change. Against internal photoemission, the conduction edges of insulators other than silica lay 0.5 eV too low on silicon, on average, and 0.5 eV too high on germanium. Barriers for holes were 0.7 eV too high on average, and Al₂O₃'s and HfO₂'s on silicon 0.9 to 2.3 eV too high. Nine of the alloy channels weren't compared, SiGe among them. The channel's gap, which the barrier for electrons subtracts, is unchecked, as are the density, the permittivity and the bonds.", "properties": {}}, "known_limit": "Where our DFT code holds a lanthanide's 4f shell in the core, it uses pslibrary's PAW files with an added f projector. That projector was set by agreement with VASP, so a repeat in VASP isn't wholly independent.", "caveats": ["The potential feels no long-range field, and it sets where the ions near the interface end up, and so the interface's dipole. Melting eight pairs again in r²SCAN moved their mean barriers by up to 0.7 eV, and the standard errors leave that out.", "A stack has a gap if r²SCAN gives it over 0.3 eV at its one k-point. The others are averaged in, and the mean is unsound if they are the majority.", "The learned potential treated Tm as Lu. DFT has Tm with its 4f shell in the core, so the edges leave out any 4f levels.", "By our own rule, a cell is partly crystallised if its cations' strongest Bragg peak is over half a perfect crystal's. Glassy ones have 0.15 to 0.4 of it, and some lie between.", "The hybrid's gaps of these glasses can miss those of real films by about 2 eV either way. Silica's is 9.9 eV against a measured 8.9 (Afanas'ev and Stesmans, 2000)."], "this_stack": {"electron_barrier_ev": 1.855, "hole_barrier_ev": 2.863, "r2scan_gap_at_one_k_point_ev": 1.372}, "mean_of_all_stacks": {"electron_barrier_ev": 2.121, "hole_barrier_ev": 2.596, "percent_with_a_gap": 100.0}, "partly_crystallised": false, "strongest_bragg_peak_of_the_cations": 0.205, "mean_atom_of_the_channel_faces": {"bonds_to_insulator_anions": 2.188, "bonds_to_insulator_cations": 0.25, "bonds_along_the_face": 0.0, "share_with_under_four_bonds": 0.062}, "largest_force_left_ev_angstrom": 0.116, "quench_ps": 13.8, "structure_from_learned_potential": {"lattice_angstrom": [[11.782, 0.0, 0.0], [0.0, 11.782, 0.0], [0.0, 0.0, 32.045]], "sites_fractional": [["Ga", 0.0617, 0.0244, 0.4567], ["In", 0.2079, 0.3074, 0.468], ["Ga", 0.9834, 0.5206, 0.4555], ["In", 0.2222, 0.683, 0.4699], ["Ga", 0.5179, 0.0377, 0.4425], ["In", 0.7572, 0.1737, 0.4751], ["Ga", 0.4872, 0.4473, 0.4515], ["In", 0.7555, 0.7532, 0.4609], ["As", 0.0913, 0.388, 0.4089], ["As", 0.3696, 0.1456, 0.4131], ["As", 0.136, 0.8564, 0.4191], ["As", 0.3897, 0.6146, 0.4194], ["As", 0.6349, 0.3442, 0.414], ["As", 0.8986, 0.1123, 0.4167], ["As", 0.6157, 0.8737, 0.415], ["As", 0.8787, 0.6413, 0.409], ["Ga", 0.9959, 0.2473, 0.3666], ["In", 0.256, 0.9983, 0.3693], ["Ga", 0.0083, 0.7571, 0.3673], ["In", 0.2506, 0.5007, 0.3681], ["Ga", 0.5015, 0.248, 0.3666], ["In", 0.7525, 0.9996, 0.3675], ["Ga", 0.4969, 0.7471, 0.3685], ["In", 0.7444, 0.4939, 0.3685], ["As", 0.1151, 0.125, 0.3217], ["As", 0.385, 0.375, 0.3217], ["As", 0.1151, 0.625, 0.3217], ["As", 0.385, 0.875, 0.3217], ["As", 0.6151, 0.125, 0.3217], ["As", 0.885, 0.375, 0.3217], ["As", 0.6151, 0.625, 0.3217], ["As", 0.885, 0.875, 0.3217], ["Ga", 0.0, 0.0, 0.2757], ["In", 0.25, 0.25, 0.2757], ["Ga", 0.0, 0.5, 0.2757], ["In", 0.25, 0.75, 0.2757], ["Ga", 0.5, 0.0, 0.2757], ["In", 0.75, 0.25, 0.2757], ["Ga", 0.5, 0.5, 0.2757], ["In", 0.75, 0.75, 0.2757], ["As", 0.1151, 0.375, 0.2298], ["As", 0.385, 0.125, 0.2298], ["As", 0.1151, 0.875, 0.2298], ["As", 0.385, 0.625, 0.2298], ["As", 0.6151, 0.375, 0.2298], ["As", 0.885, 0.125, 0.2298], ["As", 0.6151, 0.875, 0.2298], ["As", 0.885, 0.625, 0.2298], ["Ga", 0.0, 0.25, 0.1838], ["In", 0.25, 0.0, 0.1838], ["Ga", 0.0, 0.75, 0.1838], ["In", 0.25, 0.5, 0.1838], ["Ga", 0.5, 0.25, 0.1838], ["In", 0.75, 0.0, 0.1838], ["Ga", 0.5, 0.75, 0.1838], ["In", 0.75, 0.5, 0.1838], ["As", 0.1151, 0.125, 0.1379], ["As", 0.385, 0.375, 0.1379], ["As", 0.1151, 0.625, 0.1379], ["As", 0.385, 0.875, 0.1379], ["As", 0.6151, 0.125, 0.1379], ["As", 0.885, 0.375, 0.1379], ["As", 0.6151, 0.625, 0.1379], ["As", 0.885, 0.875, 0.1379], ["Ga", 0.997, 0.003, 0.0912], ["In", 0.2508, 0.25, 0.0902], ["Ga", 0.9973, 0.5035, 0.0914], ["In", 0.2532, 0.7478, 0.0907], ["Ga", 0.4951, 0.007, 0.093], ["In", 0.7372, 0.2614, 0.0909], ["Ga", 0.488, 0.5063, 0.0903], ["In", 0.7509, 0.7487, 0.0936], ["As", 0.1148, 0.3803, 0.0448], ["As", 0.3809, 0.1231, 0.0408], ["As", 0.1197, 0.884, 0.0462], ["As", 0.392, 0.6363, 0.0419], ["As", 0.5939, 0.3801, 0.0412], ["As", 0.8751, 0.1356, 0.0447], ["As", 0.6275, 0.8933, 0.0532], ["As", 0.8825, 0.6351, 0.0442], ["Ga", 0.9754, 0.2755, 0.0031], ["In", 0.2653, 0.9784, 0.9934], ["Ga", 0.0129, 0.7565, 0.001], ["In", 0.2234, 0.5389, 0.0036], ["Ga", 0.4707, 0.2566, 0.9907], ["In", 0.713, 0.044, 0.9995], ["Ga", 0.5241, 0.8526, 0.9917], ["In", 0.7464, 0.5017, 0.0027], ["Tm", 0.1449, 0.1607, 0.8078], ["Ga", 0.8818, 0.7959, 0.8501], ["Tm", 0.1493, 0.9089, 0.7756], ["Tm", 0.6548, 0.9711, 0.5622], ["Ga", 0.3712, 0.4296, 0.9182], ["O", 0.5136, 0.3224, 0.5803], ["O", 0.622, 0.0603, 0.6875], ["O", 0.0714, 0.4302, 0.6808], ["O", 0.4846, 0.7424, 0.8804], ["Tm", 0.6492, 0.6604, 0.9079], ["O", 0.2891, 0.5974, 0.6291], ["O", 0.4508, 0.373, 0.8695], ["O", 0.7323, 0.3058, 0.6156], ["Tm", 0.0185, 0.7149, 0.606], ["Ga", 0.0589, 0.6676, 0.8105], ["O", 0.0205, 0.2155, 0.9523], ["O", 0.9973, 0.8165, 0.7498], ["O", 0.5248, 0.9621, 0.8525], ["Ga", 0.5191, 0.478, 0.5593], ["Ga", 0.8798, 0.4244, 0.928], ["O", 0.8063, 0.3033, 0.9051], ["O", 0.2785, 0.6889, 0.5326], ["Ga", 0.194, 0.4907, 0.785], ["O", 0.4422, 0.6861, 0.803], ["O", 0.2348, 0.3672, 0.8879], ["Tm", 0.798, 0.0106, 0.6724], ["O", 0.8346, 0.1758, 0.8227], ["Tm", 0.8387, 0.2074, 0.5752], ["O", 0.8958, 0.6763, 0.8124], ["Ga", 0.0555, 0.817, 0.6942], ["O", 0.3519, 0.4509, 0.8001], ["Tm", 0.4477, 0.0687, 0.8049], ["Ga", 0.8635, 0.9072, 0.9252], ["O", 0.5723, 0.8338, 0.5283], ["Tm", 0.5944, 0.054, 0.9071], ["O", 0.5614, 0.993, 0.968], ["O", 0.1683, 0.1316, 0.4732], ["O", 0.9037, 0.4744, 0.5039], ["O", 0.7476, 0.5159, 0.9341], ["O", 0.3555, 0.4567, 0.5621], ["Tm", 0.0174, 0.1016, 0.7204], ["Tm", 0.0525, 0.2898, 0.6371], ["Tm", 0.8007, 0.4706, 0.6129], ["Tm", 0.3374, 0.8093, 0.8429], ["O", 0.9864, 0.9576, 0.677], ["O", 0.575, 0.2226, 0.95], ["Tm", 0.8082, 0.792, 0.7497], ["O", 0.9421, 0.3793, 0.5876], ["Tm", 0.6899, 0.6981, 0.5531], ["O", 0.3985, 0.8991, 0.7787], ["O", 0.3242, 0.1817, 0.8266], ["Tm", 0.4199, 0.7811, 0.554], ["O", 0.1475, 0.8271, 0.6374], ["Tm", 0.5039, 0.9274, 0.7167], ["O", 0.6286, 0.8443, 0.7558], ["Ga", 0.0766, 0.4011, 0.8581], ["O", 0.3962, 0.1998, 0.637], ["Tm", 0.6485, 0.5059, 0.7074], ["O", 0.3262, 0.3305, 0.7165], ["Ga", 0.2942, 0.8433, 0.6604], ["O", 0.7856, 0.793, 0.8965], ["Tm", 0.4649, 0.6526, 0.6435], ["Tm", 0.5125, 0.5223, 0.8272], ["O", 0.836, 0.0382, 0.739], ["O", 0.8414, 0.6583, 0.6034], ["O", 0.8032, 0.059, 0.5306], ["O", 0.2812, 0.5519, 0.938], ["Ga", 0.3475, 0.3087, 0.5921], ["O", 0.1031, 0.6501, 0.9749], ["O", 0.2195, 0.3469, 0.6221], ["O", 0.9953, 0.6834, 0.6721], ["O", 0.9309, 0.4123, 0.8299], ["O", 0.3471, 0.3145, 0.9592], ["O", 0.3717, 0.8439, 0.977], ["O", 0.5096, 0.6344, 0.575], ["Tm", 0.1853, 0.2209, 0.9264], ["Ga", 0.6856, 0.2484, 0.8225], ["O", 0.0244, 0.2383, 0.7627], ["Tm", 0.6248, 0.3529, 0.9043], ["Tm", 0.2981, 0.1567, 0.6983], ["O", 0.5123, 0.0627, 0.5843], ["O", 0.1643, 0.3494, 0.8103], ["Ga", 0.3201, 0.3332, 0.8383], ["O", 0.4241, 0.7721, 0.6943], ["Ga", 0.7349, 0.4573, 0.5107], ["O", 0.7409, 0.0806, 0.6118], ["O", 0.8174, 0.4503, 0.6793], ["O", 0.6188, 0.193, 0.8692], ["O", 0.1307, 0.1447, 0.6679], ["O", 0.5751, 0.7316, 0.9611], ["O", 0.8019, 0.8925, 0.8139], ["Tm", 0.5945, 0.1974, 0.6285], ["O", 0.7724, 0.0343, 0.9342], ["O", 0.8817, 0.391, 0.9849], ["Tm", 0.1528, 0.1417, 0.5403], ["O", 0.6505, 0.621, 0.6551], ["O", 0.665, 0.6383, 0.8365], ["O", 0.0173, 0.0253, 0.7961], ["O", 0.5112, 0.5246, 0.9178], ["O", 0.7021, 0.6085, 0.4926], ["Ga", 0.7478, 0.7395, 0.6418], ["O", 0.9665, 0.884, 0.5863], ["O", 0.1136, 0.3233, 0.525], ["O", 0.7838, 0.8315, 0.6848], ["O", 0.3785, 0.347, 0.4733], ["Ga", 0.9136, 0.2976, 0.7924], ["O", 0.2468, 0.7696, 0.8999], ["O", 0.6395, 0.2933, 0.697], ["O", 0.0354, 0.9942, 0.5124], ["O", 0.2375, 0.0255, 0.5857], ["O", 0.6789, 0.8307, 0.603], ["Tm", 0.9135, 0.1621, 0.8972], ["O", 0.7547, 0.2973, 0.5206], ["Tm", 0.1251, 0.918, 0.8941], ["O", 0.0924, 0.5655, 0.5736], ["O", 0.1944, 0.0751, 0.7486], ["O", 0.4621, 0.5099, 0.6871], ["Ga", 0.8014, 0.3037, 0.7002], ["O", 0.2169, 0.957, 0.8389], ["O", 0.2091, 0.8278, 0.7146], ["Ga", 0.5866, 0.1709, 0.7277], ["Tm", 0.791, 0.5246, 0.8045], ["Ga", 0.41, 0.4463, 0.7401], ["Ga", 0.8624, 0.0303, 0.7952], ["Tm", 0.3344, 0.7184, 0.7497], ["Ga", 0.0269, 0.4451, 0.5419], ["Tm", 0.5836, 0.8049, 0.818], ["O", 0.5533, 0.4761, 0.764], ["Tm", 0.0821, 0.9988, 0.6209], ["O", 0.5607, 0.4286, 0.5046], ["O", 0.6849, 0.506, 0.5647], ["Tm", 0.3996, 0.6981, 0.9363], ["O", 0.6724, 0.4019, 0.836], ["O", 0.2745, 0.5498, 0.7367], ["O", 0.9527, 0.9823, 0.8855], ["O", 0.8134, 0.8181, 0.5185], ["O", 0.4456, 0.1017, 0.7366], ["O", 0.6076, 0.1659, 0.784], ["Tm", 0.959, 0.5428, 0.7106], ["O", 0.0167, 0.4704, 0.9078], ["O", 0.3549, 0.9906, 0.6664], ["O", 0.9775, 0.8478, 0.956], ["O", 0.3911, 0.8137, 0.6149], ["O", 0.2108, 0.042, 0.9353], ["Tm", 0.249, 0.4629, 0.6731], ["O", 0.0708, 0.2186, 0.87], ["O", 0.7823, 0.6062, 0.7421], ["O", 0.3252, 0.2118, 0.5462], ["O", 0.1105, 0.5573, 0.4852], ["Tm", 0.4808, 0.2498, 0.5169], ["Ga", 0.9084, 0.9344, 0.5359], ["Tm", 0.1247, 0.6276, 0.9075], ["O", 0.2031, 0.7422, 0.7989], ["O", 0.0566, 0.557, 0.7666], ["Ga", 0.2515, 0.5709, 0.5729], ["O", 0.0334, 0.7628, 0.8649], ["O", 0.142, 0.554, 0.8422], ["O", 0.585, 0.1118, 0.4876], ["Ga", 0.3733, 0.0549, 0.6113], ["O", 0.0146, 0.1505, 0.5886], ["O", 0.8065, 0.3592, 0.7567], ["O", 0.8984, 0.2005, 0.6781]]}, "structure_after_r2scan": {"lattice_angstrom": [[11.782, 0.0, 0.0], [0.0, 11.782, 0.0], [0.0, 0.0, 32.045]], "sites_fractional": [["Ga", 0.0639, 0.0247, 0.4564], ["In", 0.2104, 0.3087, 0.4691], ["Ga", 0.9835, 0.5184, 0.4558], ["In", 0.2228, 0.6818, 0.4703], ["Ga", 0.5195, 0.0356, 0.4422], ["In", 0.7594, 0.1686, 0.4761], ["Ga", 0.4897, 0.4458, 0.452], ["In", 0.7551, 0.7518, 0.4621], ["As", 0.0918, 0.386, 0.4094], ["As", 0.3711, 0.1439, 0.413], ["As", 0.136, 0.8554, 0.4191], ["As", 0.3916, 0.6143, 0.4199], ["As", 0.6364, 0.3428, 0.4138], ["As", 0.8995, 0.1119, 0.4168], ["As", 0.6152, 0.8702, 0.4152], ["As", 0.8795, 0.6413, 0.4097], ["Ga", 0.9957, 0.2471, 0.3668], ["In", 0.2554, 0.9975, 0.3695], ["Ga", 0.008, 0.7567, 0.3676], ["In", 0.2507, 0.5008, 0.3689], ["Ga", 0.502, 0.248, 0.3667], ["In", 0.7523, 0.9987, 0.3682], ["Ga", 0.4958, 0.7459, 0.3683], ["In", 0.7452, 0.4947, 0.3692], ["As", 0.1151, 0.125, 0.3217], ["As", 0.385, 0.375, 0.3217], ["As", 0.1151, 0.625, 0.3217], ["As", 0.385, 0.875, 0.3217], ["As", 0.6151, 0.125, 0.3217], ["As", 0.885, 0.375, 0.3217], ["As", 0.6151, 0.625, 0.3217], ["As", 0.885, 0.875, 0.3217], ["Ga", 0.0, 0.0, 0.2757], ["In", 0.25, 0.25, 0.2757], ["Ga", 0.0, 0.5, 0.2757], ["In", 0.25, 0.75, 0.2757], ["Ga", 0.5, 0.0, 0.2757], ["In", 0.75, 0.25, 0.2757], ["Ga", 0.5, 0.5, 0.2757], ["In", 0.75, 0.75, 0.2757], ["As", 0.1151, 0.375, 0.2298], ["As", 0.385, 0.125, 0.2298], ["As", 0.1151, 0.875, 0.2298], ["As", 0.385, 0.625, 0.2298], ["As", 0.6151, 0.375, 0.2298], ["As", 0.885, 0.125, 0.2298], ["As", 0.6151, 0.875, 0.2298], ["As", 0.885, 0.625, 0.2298], ["Ga", 0.0, 0.25, 0.1838], ["In", 0.25, 0.0, 0.1838], ["Ga", 0.0, 0.75, 0.1838], ["In", 0.25, 0.5, 0.1838], ["Ga", 0.5, 0.25, 0.1838], ["In", 0.75, 0.0, 0.1838], ["Ga", 0.5, 0.75, 0.1838], ["In", 0.75, 0.5, 0.1838], ["As", 0.1151, 0.125, 0.1379], ["As", 0.385, 0.375, 0.1379], ["As", 0.1151, 0.625, 0.1379], ["As", 0.385, 0.875, 0.1379], ["As", 0.6151, 0.125, 0.1379], ["As", 0.885, 0.375, 0.1379], ["As", 0.6151, 0.625, 0.1379], ["As", 0.885, 0.875, 0.1379], ["Ga", 0.9936, 0.0046, 0.0912], ["In", 0.2516, 0.2492, 0.091], ["Ga", 0.9988, 0.5011, 0.092], ["In", 0.252, 0.7487, 0.0902], ["Ga", 0.4959, 0.0051, 0.0926], ["In", 0.7428, 0.2565, 0.0909], ["Ga", 0.488, 0.5099, 0.0921], ["In", 0.7462, 0.7557, 0.0917], ["As", 0.1195, 0.3795, 0.0455], ["As", 0.3787, 0.1194, 0.0419], ["As", 0.1124, 0.882, 0.0461], ["As", 0.3968, 0.6388, 0.0433], ["As", 0.5961, 0.3834, 0.0462], ["As", 0.8726, 0.1286, 0.043], ["As", 0.6348, 0.912, 0.0488], ["As", 0.8813, 0.629, 0.0465], ["Ga", 0.9813, 0.269, 0.0054], ["In", 0.2633, 0.9703, 0.9954], ["Ga", 0.0151, 0.7393, 0.0039], ["In", 0.2352, 0.5308, 0.0042], ["Ga", 0.4795, 0.2592, 0.9978], ["In", 0.6943, 0.0784, 0.9916], ["Ga", 0.5323, 0.8577, 0.9888], ["In", 0.7509, 0.4921, 0.0041], ["Tm", 0.1521, 0.1522, 0.8104], ["Ga", 0.8897, 0.8132, 0.8533], ["Tm", 0.1754, 0.9005, 0.7727], ["Tm", 0.6602, 0.9646, 0.5636], ["Ga", 0.3905, 0.4267, 0.9238], ["O", 0.5172, 0.3192, 0.5816], ["O", 0.6304, 0.0588, 0.6907], ["O", 0.0731, 0.4239, 0.683], ["O", 0.4802, 0.6949, 0.8808], ["Tm", 0.6477, 0.6411, 0.9107], ["O", 0.2985, 0.589, 0.6296], ["O", 0.4439, 0.3707, 0.8726], ["O", 0.7337, 0.3002, 0.6175], ["Tm", 0.0218, 0.7108, 0.6058], ["Ga", 0.0605, 0.6775, 0.8101], ["O", 0.0286, 0.2131, 0.9536], ["O", 0.0119, 0.802, 0.7517], ["O", 0.518, 0.92, 0.8463], ["Ga", 0.523, 0.4736, 0.5598], ["Ga", 0.8919, 0.4188, 0.9312], ["O", 0.8214, 0.2924, 0.9101], ["O", 0.2817, 0.6819, 0.5329], ["Ga", 0.1902, 0.4909, 0.7881], ["O", 0.4604, 0.6765, 0.7993], ["O", 0.2176, 0.3512, 0.8893], ["Tm", 0.803, 0.006, 0.6739], ["O", 0.8408, 0.1626, 0.8279], ["Tm", 0.8404, 0.2038, 0.5763], ["O", 0.8946, 0.6825, 0.8176], ["Ga", 0.0624, 0.8061, 0.6946], ["O", 0.349, 0.4493, 0.8025], ["Tm", 0.4276, 0.0451, 0.8048], ["Ga", 0.8645, 0.8892, 0.9312], ["O", 0.581, 0.8284, 0.5277], ["Tm", 0.6336, 0.9858, 0.895], ["O", 0.5697, 0.9819, 0.9546], ["O", 0.1696, 0.1326, 0.4726], ["O", 0.906, 0.4694, 0.5044], ["O", 0.7615, 0.5106, 0.9366], ["O", 0.3588, 0.4515, 0.562], ["Tm", 0.0257, 0.0966, 0.7195], ["Tm", 0.0562, 0.2872, 0.6375], ["Tm", 0.7989, 0.4667, 0.6162], ["Tm", 0.3535, 0.7908, 0.8421], ["O", 0.9966, 0.9487, 0.6786], ["O", 0.6103, 0.2249, 0.9674], ["Tm", 0.8211, 0.7974, 0.7508], ["O", 0.942, 0.3763, 0.5891], ["Tm", 0.6963, 0.6919, 0.5539], ["O", 0.3868, 0.8864, 0.7695], ["O", 0.3309, 0.1852, 0.8246], ["Tm", 0.4248, 0.7772, 0.5523], ["O", 0.1524, 0.8207, 0.6353], ["Tm", 0.5079, 0.9214, 0.7166], ["O", 0.6346, 0.8352, 0.7547], ["Ga", 0.0848, 0.4197, 0.8622], ["O", 0.3993, 0.195, 0.6366], ["Tm", 0.6528, 0.5054, 0.7129], ["O", 0.3364, 0.3273, 0.7143], ["Ga", 0.2994, 0.8373, 0.6588], ["O", 0.7606, 0.8104, 0.8948], ["Tm", 0.4729, 0.6493, 0.6433], ["Tm", 0.5179, 0.5067, 0.8298], ["O", 0.8548, 0.0156, 0.7416], ["O", 0.8447, 0.6538, 0.6037], ["O", 0.8062, 0.0554, 0.5312], ["O", 0.2915, 0.5442, 0.9384], ["Ga", 0.3504, 0.3054, 0.5924], ["O", 0.1257, 0.6526, 0.9787], ["O", 0.2225, 0.3439, 0.6229], ["O", 0.999, 0.675, 0.6723], ["O", 0.9369, 0.4016, 0.8378], ["O", 0.3644, 0.3039, 0.9602], ["O", 0.3772, 0.8461, 0.9798], ["O", 0.5142, 0.6301, 0.5741], ["Tm", 0.1944, 0.2046, 0.9293], ["Ga", 0.6843, 0.2229, 0.8295], ["O", 0.0143, 0.2095, 0.7704], ["Tm", 0.6406, 0.3312, 0.9107], ["Tm", 0.3051, 0.1527, 0.6978], ["O", 0.5174, 0.0578, 0.5849], ["O", 0.1571, 0.3468, 0.8129], ["Ga", 0.3144, 0.3315, 0.8414], ["O", 0.4326, 0.7701, 0.6917], ["Ga", 0.7378, 0.4526, 0.5113], ["O", 0.7439, 0.075, 0.6134], ["O", 0.818, 0.4453, 0.6831], ["O", 0.6324, 0.1587, 0.8785], ["O", 0.1352, 0.1411, 0.6675], ["O", 0.5721, 0.7301, 0.9596], ["O", 0.8021, 0.895, 0.8147], ["Tm", 0.5984, 0.1908, 0.6312], ["O", 0.7954, 0.0291, 0.9385], ["O", 0.8906, 0.3874, 0.9881], ["Tm", 0.1544, 0.1398, 0.5403], ["O", 0.658, 0.6089, 0.6555], ["O", 0.6718, 0.615, 0.8402], ["O", 0.0379, 0.9966, 0.8066], ["O", 0.5385, 0.4902, 0.9276], ["O", 0.7071, 0.6045, 0.4931], ["Ga", 0.7521, 0.7325, 0.643], ["O", 0.969, 0.8817, 0.5865], ["O", 0.1146, 0.3207, 0.526], ["O", 0.791, 0.826, 0.6851], ["O", 0.3818, 0.3448, 0.4731], ["Ga", 0.9153, 0.2904, 0.7992], ["O", 0.2539, 0.7757, 0.8994], ["O", 0.6459, 0.2878, 0.7026], ["O", 0.0389, 0.993, 0.5121], ["O", 0.2407, 0.0225, 0.5851], ["O", 0.6792, 0.8224, 0.6047], ["Tm", 0.9206, 0.1436, 0.9019], ["O", 0.7554, 0.2922, 0.5214], ["Tm", 0.1348, 0.9414, 0.8824], ["O", 0.0965, 0.5601, 0.5743], ["O", 0.1983, 0.074, 0.7486], ["O", 0.4621, 0.5285, 0.696], ["Ga", 0.8068, 0.2998, 0.7053], ["O", 0.2587, 0.9599, 0.8333], ["O", 0.2167, 0.8129, 0.7117], ["Ga", 0.5909, 0.1647, 0.7331], ["Tm", 0.8058, 0.5206, 0.8088], ["Ga", 0.4098, 0.4393, 0.7439], ["Ga", 0.8845, 0.0248, 0.7979], ["Tm", 0.3486, 0.7028, 0.7464], ["Ga", 0.0268, 0.4409, 0.5433], ["Tm", 0.6057, 0.7789, 0.8153], ["O", 0.5555, 0.4545, 0.7674], ["Tm", 0.0874, 0.9937, 0.6213], ["O", 0.5637, 0.4262, 0.5049], ["O", 0.6895, 0.5004, 0.5654], ["Tm", 0.3918, 0.7016, 0.939], ["O", 0.6761, 0.3773, 0.8413], ["O", 0.2639, 0.5393, 0.7386], ["O", 0.9439, 0.9554, 0.8865], ["O", 0.8195, 0.8138, 0.519], ["O", 0.4483, 0.0962, 0.7379], ["O", 0.6077, 0.146, 0.7894], ["Tm", 0.9606, 0.5381, 0.7134], ["O", 0.0201, 0.4849, 0.9115], ["O", 0.3574, 0.9862, 0.6656], ["O", 0.9621, 0.7895, 0.9528], ["O", 0.3961, 0.8073, 0.6135], ["O", 0.2121, 0.0246, 0.9371], ["Tm", 0.2505, 0.4602, 0.6748], ["O", 0.0952, 0.139, 0.8764], ["O", 0.7857, 0.6054, 0.7465], ["O", 0.3277, 0.21, 0.546], ["O", 0.1109, 0.5572, 0.4846], ["Tm", 0.4852, 0.2479, 0.5175], ["Ga", 0.9131, 0.9316, 0.5359], ["Tm", 0.1183, 0.6486, 0.9102], ["O", 0.2157, 0.7325, 0.798], ["O", 0.0469, 0.5517, 0.772], ["Ga", 0.2559, 0.5652, 0.5737], ["O", 0.0452, 0.7718, 0.8626], ["O", 0.1452, 0.5616, 0.8452], ["O", 0.5875, 0.1094, 0.4867], ["Ga", 0.3768, 0.0502, 0.6107], ["O", 0.0173, 0.1469, 0.5891], ["O", 0.8229, 0.3613, 0.7604], ["O", 0.9002, 0.1948, 0.6813]]}, "definitions": "The barrier for holes is the channel's valence edge less the insulator's, and that for electrons is the insulator's conduction edge less the channel's. By our own rule, the glass's valence edge passes over one filled level for every 20 anions, which in oxides usually puts it 0.2 to 0.7 eV under the highest, and with nitrogen can put it further. Its conduction edge passes over up to as many empty levels that are spread over fewer than ten atoms.", "run_times": ["r²SCAN and HSE06 on the channel's crystal in our DFT code (8 atoms): 279 s on 16 vCPUs (AMD EPYC).", "melt, quench and vibrations of the glass with PET-MAD, 6 runs (105 atoms): 3,991 to 8,669 s each on 4 vCPUs (AMD EPYC).", "r²SCAN relaxation of the glass in our DFT code, 6 runs (105 atoms): 223 to 891 s each on 16 vCPUs (AMD EPYC, Intel Xeon).", "levels of the glass in our DFT code, once with HSE06 and twice with dielectric-dependent PBE0, 6 runs (105 atoms): 265 to 707 s each on 16 vCPUs (AMD EPYC, Intel Xeon).", "melt and quench of the insulator on the channel with PET-MAD, 10 runs (250 atoms): 590 to 1,364 s each on 16 vCPUs (AMD EPYC, Intel Xeon).", "r²SCAN relaxation of the stack in our DFT code, 10 runs (250 atoms): 371 to 1,033 s each on 16 vCPUs (AMD EPYC, Intel Xeon)."]}